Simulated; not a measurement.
{"step": "Ru(tmm)(CO)* → Ru(CO)* + tmm*", "abbreviations": {"tmm": "trimethylenemethane, C4H6"}, "face": "RuAl(100)", "about": "Part of a network of reactions for the thermal atomic layer deposition of RuAl on itself. The slab was cut from the crystal at rev-vdW-DF2's lattice (a = 2.993 Å), and is 8.8 Å thick, with its lowest 57% of atoms held and Al outermost. In rev-vdW-DF2 it had the lowest surface energy of 8 endings of 5 low-index faces that aren't polar, each in its smallest cell, at chemical potentials midway between those of the film's equilibria with its two neighbouring solids. In rev-vdW-DF2's tests of this slab with Cl, CO and an adatom, a finer k-mesh than the energies' moved an energy of adsorption by up to 0.02 eV (0.9%), a wider cell (where the site was the same) by 0.02 eV (0.9%), and more held layers by 0.02 eV (1.2%), where the percentages are of those energies' mean size.", "method": "Plane-wave PAW DFT in our DFT code. rev-vdW-DF2 made the structures and vibrations, from starts that learned potentials proposed, and r²SCAN+rVV10, optB88-vdW and RPBE are single points on those structures. optB88-vdW is close kin to rev-vdW-DF2, so their agreement shows little, and RPBE has no dispersion, so it binds large fragments too weakly. A star marks what is adsorbed. Each fragment is alone in its cell on a clean face, where a film that grows is crowded and rough. Energies are electronic, with no zero-point energy unless they say so. The slab is Al48Ru36, with its lowest 48 atoms held, in a cell of 1.07 nm² by 27.5 Å, with a dipole correction. Its k-mesh is 2×2 shifted for structures and 3×3 for energies, which are extrapolated from a Gaussian smearing of 0.2 eV. Each energy had a search for lower electronic states. rev-vdW-DF2's also tested for a magnet, and the other methods have spin only where it found one. Wavenumbers are with the slab held still, so by the reduced mass the stretch of a bond to one of its atoms is too low, by up to about half where that atom is much the lighter. Reactants and products are each at their lowest found, and apart, from runs that aren't among those timed here. Atoms count as bonded within 1.22 times the sum of their covalent radii plus 0.1 Å, and hollows of different stacking aren't told apart.", "search": "The learned potential PET-MAD began 32 scans, and refined the lowest, which it also tried at 24 other places. Another learned potential climbed from 32 copies of the lowest tops. DFT tried 2 of the lowest paths, and a lower one may exist. Moves between sites and conformers are taken to be faster than the step. One calculator jumped between all these structures, which is the likely cause of any warning on its trajectory's energy.", "known_errors": ["Against 15 barriers of small molecules on Ru, Rh, Ir and NiAl, derived from measurements (three are those of functionals that match molecular beams, one of them RPBE), the mean absolute error was 0.41 eV (46% of the mean size) in rev-vdW-DF2, 0.50 (55%) in r²SCAN+rVV10, 0.35 (39%) in optB88-vdW and 0.16 (18%) in RPBE. On average rev-vdW-DF2 put the 7 from the gas 0.56 eV (77%) too low, the 5 splittings on the surface 0.29 eV (31%) too low and the 3 recombinations 0.28 eV (22%) too high. In rev-vdW-DF2, 29 differences between them of over 0.2 eV (0.87 on average) were 58% off, and 86% had the right sign. So rev-vdW-DF2 missed our pass mark (0.2 eV and 25%, with differences under 50% off and 85% right in sign). RPBE met it. Trends between faces are barely tested. No measured case had a halogen, a precursor or a large ligand, or was on Mo or a silicide.", "In all 26 whole reactions that were checked against tabulated enthalpies (of metal halides, carbonyls and RuO₄), all four methods put the way from the gaseous precursor to the film too far uphill, by a mean 1.6 to 1.9 eV a molecule (47% to 57% of the mean size). Their spread doesn't show this error, and how it's shared among the steps is unknown.", "A random 162 steps were searched again on PET-MAD alone, about three times as hard and from another seed. In rev-vdW-DF2 its top was over 0.1 eV lower (about 14% of a typical barrier) in 24, and that much higher in 11. Only 10 of the lower ones were converged saddles that lead to the products, and those were at most 0.5 eV lower.", "As a test of the program alone, VASP made r²SCAN+rVV10 single points on the same structures for 1099 steps of smaller fragments without spin. Its barriers differed from our DFT code's by a mean 0.004 eV (0.6% of their mean size), and by at most 0.03."], "outcome": "The top is a saddle that was converged on DFT's forces, with a negative curvature along its mode. DFT relaxations from its two sides gave the structures before and after it. Those could stop at 0.05 eV/Å, so either may be a shelf and no true minimum. It's the highest point of a path of several stages, not all of which DFT followed. The Ru–C distance is already 2.60 Å in the minimum before this saddle, which is past what counts as a bond. ", "top_above_the_reactants_eV": {"rev-vdW-DF2": 0.97, "r²SCAN+rVV10": 1.18, "optB88-vdW": 0.77, "RPBE": 1.02, "range": "0.41 eV, 42% of their mean size (0.41 eV without RPBE)"}, "reaction_energy_eV": {"rev-vdW-DF2": 0.08, "r²SCAN+rVV10": 0.49, "optB88-vdW": -0.12, "RPBE": -0.15, "range": "0.64 eV, 305% of their mean size (0.61 eV without RPBE)", "signs": "differ"}, "rates": {"about": "By transition-state theory, at kT/h over the highest in free energy of the top and the two sides, with no tunnelling, diffusion or count of equivalent paths. Where two fragments meet, a constant is per site, and is to be multiplied by both coverages. The adsorbate's atoms vibrate harmonically on a rigid slab, with imaginary modes and those under 50 cm⁻¹ raised to that, which understates the entropy of what is loosely bound.", "°C": [200, 300, 400], "forward": {"rev-vdW-DF2_zero_point_change_to_the_top_eV": -0.04, "rev-vdW-DF2_prefactor_over_the_top_at_300_°C_per_s": "7.7e+11", "log10_rate_constant_per_s": {"rev-vdW-DF2": [2.0, 3.7, 4.9], "r²SCAN+rVV10": [-0.2, 1.9, 3.4], "optB88-vdW": [4.1, 5.5, 6.4], "RPBE": [1.4, 3.2, 4.5], "range": [4.3, 3.6, 3.0], "range_without_RPBE": [4.3, 3.6, 3.0]}}, "backward": {"rev-vdW-DF2_zero_point_change_to_the_top_eV": -0.01, "rev-vdW-DF2_prefactor_over_the_top_at_300_°C_per_s": "4.1e+11", "log10_rate_constant_per_s": {"rev-vdW-DF2": [2.3, 3.9, 5.1], "r²SCAN+rVV10": [4.5, 5.7, 6.6], "optB88-vdW": [2.3, 3.9, 5.1], "RPBE": [-0.7, 1.4, 2.9], "range": [5.2, 4.3, 3.7], "range_without_RPBE": [2.2, 1.8, 1.5]}}}, "in_rev-vdW-DF2": {"apart": {"Ru(tmm)(CO)*": "Ru to 4 Al and 1 Ru; C to 1 Al (×2)", "Ru(CO)*": "Ru to 4 Al and 1 Ru", "tmm*": "C to 1 Al (×3)"}, "along_the_path": {"before": {"eV_against_the_top_on_the_structures_mesh": -0.39, "parting_Ru1–C2_Å": 2.6, "bonded": "Ru to 3 Al and 1 Ru; C to 1 Al (×3); O to 1 Al"}, "top": {"eV_against_the_top_on_the_structures_mesh": 0.0, "parting_Ru1–C2_Å": 4.03, "bonded": "Ru to 3 Al and 1 Ru; C to 1 Al (×4); O to 1 Al"}, "after": {"eV_against_the_top_on_the_structures_mesh": -0.91, "parting_Ru1–C2_Å": 4.83, "bonded": "Ru to 4 Al and 1 Ru; C to 1 Al (×3)"}}, "at_the_top": {"bonds_to_the_slab_Å": {"Ru1–Al(s)": [2.38, 2.44, 3.09], "Ru1–Ru(s)": [3.09], "C2–Al(s)": [2.13], "C6–Al(s)": [2.16], "C9–Al(s)": [2.15], "C12–Al(s)": [2.43], "O13–Al(s)": [2.01]}, "own_bonds_Å": {"C2–C5": 1.43, "C5–C6": 1.45, "C5–C9": 1.46, "Ru1–C12": 1.79, "C12–O13": 1.23}, "bader_charge_e": -3.16, "bader_charges_e": {"Ru1": -0.84, "C2": -0.49, "C5": -0.01, "C6": -0.52, "C9": -0.53, "C12": 0.53, "O13": -1.31}, "work_function_eV": {"clean": 3.36, "with_it": 4.06}, "d_band_centre_of_the_bonded_atoms_when_clean_eV": -1.24, "largest_move_of_a_slab_atom_Å": 0.27, "wavenumbers_cm-1": "39i 97 125 128 143 145 159 235 303 338 345 345 422 443 457 597 598 638 679 726 807 832 875 974 987 1020 1033 1293 1318 1418 1427 1444 1566 2950 2959 2967 3012 3023 3046", "structure_Å": "Ru1 0.00 0.00 1.68; C2 3.29 2.25 2.28; H3 4.28 1.93 2.61; H4 2.49 1.56 2.59; C5 3.00 3.64 2.36; C6 4.11 4.57 2.27; H7 3.87 5.60 2.56; H8 5.01 4.22 2.80; C9 1.61 4.07 2.27; H10 0.93 3.40 2.83; H11 1.44 5.11 2.56; C12 -0.12 -1.69 2.25; O13 -0.13 -2.92 2.11; Ru(s) -0.40 -0.71 -1.31; Al(s) -2.41 -1.08 0.08; Al(s) -1.01 1.44 -0.01; Al(s) 1.73 -0.42 0.11; Al(s) 3.29 2.12 0.16; Al(s) 4.81 4.68 0.23; Al(s) 0.92 3.87 0.24; Al(s) -0.03 -2.82 0.10"}}, "run_times": ["a search for a fragment's poses with the learned potential PET-MAD (97 atoms): 719 s on 16 vCPUs (AMD EPYC).", "a search for a step's saddles with the learned potential PET-MAD (97 atoms): 2,310 s on 16 vCPUs (AMD EPYC).", "rev-vdW-DF2 search for a saddle and its ends in our DFT code, with the learned potential PET-MAD choosing the steps, 2 runs (97 atoms): 327 to 1,740 s each on 16 vCPUs (AMD EPYC).", "rev-vdW-DF2 relaxation of a slab in our DFT code (84 atoms): 28 s on 16 vCPUs (AMD EPYC).", "rev-vdW-DF2 single point on a slab in our DFT code, with a search for lower electronic states, 3 runs (84 to 97 atoms): 16 to 337 s each on 16 vCPUs (AMD EPYC).", "r²SCAN+rVV10 single point on a slab in our DFT code, with a search for lower electronic states, 2 runs (84 to 97 atoms): 105 to 159 s each on 16 vCPUs (AMD EPYC).", "optB88-vdW single point on a slab in our DFT code, with a search for lower electronic states, 2 runs (84 to 97 atoms): 30 to 68 s each on 16 vCPUs (AMD EPYC, Intel Xeon).", "RPBE single point on a slab in our DFT code, with a search for lower electronic states, 2 runs (84 to 97 atoms): 25 to 46 s each on 16 vCPUs (AMD EPYC).", "searches for saddles and their ends with a learned potential, and not DFT (97 atoms): 9 s on one shared H100.", "rev-vdW-DF2 force constants of an adsorbate by finite differences in our DFT code, 3 runs (97 atoms): 417 to 565 s each on 16 vCPUs (AMD EPYC)."]}